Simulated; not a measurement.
{"formula": "Cd2GeSe4", "space_group": "I-4", "property": "spin–orbit splittings at the band edges", "method": {"name": "r²SCAN with spin–orbit coupling", "program": "dft", "known_error": "In our tests on 11 semiconductors with no atom heavier than tellurium, r²SCAN's split-off energies were typically 5% under the measured ones (in Carrier and Wei, arXiv:cond-mat/0403409), while its gaps are usually too narrow, and its spin splittings have had only one test against measurement (Sakano et al., arXiv:1205.3005)."}, "notes": ["The bands, and so the gap, were made self-consistent with spin–orbit coupling, with no atom moved.", "The remaining notes are on the crystal's structure and ground state.", "The gap in r²SCAN+rVV10 is typically 20 to 30% too narrow, by our tests."], "values": {"r²SCAN_gap_without_the_coupling_eV": 1.46, "r²SCAN_gap_with_the_coupling_eV": 1.34, "valence_top_at": "Γ", "conduction_bottom_at": "Γ", "valence_split_off_energy_eV": 0.36, "valence_spin_splitting_meV": 0, "valence_spin_splitting_coefficient_α_eV_Å": 0.07, "conduction_spin_splitting_meV": 0, "conduction_spin_splitting_coefficient_α_eV_Å": 0.06}, "structure": {"cell": {"a": 5.717, "c": 11.315}, "sites": [["Cd", "2a", 0, 0, 0], ["Cd", "2c", 0, 0.5, 0.25], ["Ge", "2b", 0, 0, 0.5], ["Se", "8g", 0.1958, 0.2581, 0.6311]], "relaxed_in": "r²SCAN+rVV10", "starting_structure": "a calculated one from the Open Quantum Materials Database"}, "ground_state": {"method": "r²SCAN+rVV10", "program": "dft", "energy_above_hull_meV_per_atom": 0, "magnetic_order": "none"}, "notes_on_the_results": {"notes": ["Without the coupling, the valence edge at Γ has three levels within 137 meV. With it, the second pair of levels there lies 78 meV lower than the first, and the third 416 meV lower. That fits one threefold level which the crystal field has split, with a split-off energy of 358 meV, though the levels' orbitals weren't examined.", "Without the coupling, the conduction edge isn't a threefold level that lies clear of the other bands, so it gets no split-off energy.", "Spins at the valence edge: the band's two branches lie within 1 meV of each other. Near Γ they part by 2αk, with a linear coefficient α of 0.07 eV Å across [0 0 1] and next to nothing along it. The two branches carry next to no spin.", "Spins at the conduction edge: the band's two branches lie within 1 meV of each other. Near Γ they part by 2αk, with a linear coefficient α of 0.06 eV Å across [0 0 1] and next to nothing along it. The spins turn the opposite way to k as k goes round the point, in Dresselhaus's pattern. Their component along any one axis makes up at most 50% of their squared length, with each direction of k weighted by its splitting squared. Rashba's pattern makes up 0% of the spins' squared length, with the same weights.", "The remaining notes are on the crystal's structure and ground state.", "An estimate puts this formula's other structure higher. It rests on a stored DFT result in the DFT code's r²SCAN, shifted by a fit to the scale of the DFT code's r²SCAN+rVV10. Only the shift depends on a structure that a learned potential relaxed."]}, "run_times": {"this_property": ["r²SCAN single point, 2 runs (7 atoms): 8 s (4×4×4 k-mesh) and 16 s (200 k-points) on 4 vCPUs (Intel Xeon).", "r²SCAN single point with band energies, 2 runs (7 atoms, 4×4×4 k-mesh): 11 s (bands at 18 k-points) and 19 s (bands at 62 k-points) on 4 vCPUs (Intel Xeon).", "r²SCAN+SOC single point with band energies (7 atoms, 4×4×4 k-mesh, with a search for the band edges over many further k-points): 12 s on 16 vCPUs (AMD EPYC).", "Together these used 6.8 vCPU-minutes."]}}